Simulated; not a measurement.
{"formula": "Cu5Au2Ge", "space_group": "I4/mmm", "property": "Bader charges", "method": {"name": "r²SCAN, with Bader's analysis of the density", "program": "our DFT code", "known_error": "In our tests on over 100 crystals, our DFT code's and VASP's mean charges of an element differed by 0.01 e in the median, and by about 0.3 e at most, in perchlorates, where our DFT code's match a calculation with all the electrons."}, "notes": ["Sites are numbered by element in the order of the structure's list, and are given only where an element's atoms differ by 0.05 e or more.", "A Bader charge is not an oxidation state: in a salt it's usually smaller, and in an alloy it also counts how the atoms share the space.", "Our own script averages the atoms' charges, and gives any maximum of the density on a bond between two like atoms of a non-metal or metalloid to those atoms.", "Electrons between the atoms, as in an electride, count as an atom's unless the density has a maximum there.", "The values leave out spin–orbit coupling."], "values": {"mean_charges_e": {"Cu": 0.17, "Au": -0.39, "Ge": -0.05}, "charges_of_unlike_sites_e": {"Cu1": 0.08, "Cu2": 0.19}, "mean_basin_volumes_Å3": {"Cu": 11.3, "Au": 18.2, "Ge": 14.8}}, "structure": {"cell": {"a": 4.121, "c": 12.691}, "sites": [["Cu", "2a", 0, 0, 0], ["Cu", "8g", 0, 0.5, 0.1122], ["Au", "4e", 0, 0, 0.2458], ["Ge", "2b", 0, 0, 0.5]], "relaxed_in": "r²SCAN", "starting_structure": "a calculated one from the Alexandria database"}, "ground_state": {"method": "r²SCAN", "program": "our DFT code", "energy_above_hull_meV_per_atom": 39, "magnetic_order": "none"}, "run_times": {"this_property": ["Our DFT code, r²SCAN single point with Bader charges (8 atoms, 800 k-points): 26 s on 4 vCPUs (AMD EPYC)."]}}